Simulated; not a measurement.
{"formula": "Cs3Rb3Bi2", "space_group": "P3m1", "property": "band gap", "method": {"name": "HSE06, without phonons or spin–orbit coupling, but for the values that name the coupling", "program": "dft", "known_error": "In our tests on 27 semiconductors to which it gave under 1 eV, HSE06 missed the measured gap by 0.2 eV on average."}, "notes": ["The change that spin–orbit coupling makes to the gap is from HSE06 made self-consistent with it.", "The gap with the coupling is the one to compare with measurement.", "In our tests on 16 gaps under 4 eV, HSE06 with the coupling was 0.2 eV narrower than measured on average, and it can be 1 eV narrower in an ionic crystal."], "caution": "Some of these results are doubtful; see the notes after them.", "structure": {"cell": {"a": 6.455, "c": 11.768}, "sites": [["Cs", "1a", 0, 0, 0], ["Cs", "1a", 0, 0, 0.3309], ["Cs", "1b", "1/3", "2/3", 0.5002], ["Rb", "1b", "1/3", "2/3", 0.8335], ["Rb", "1c", "2/3", "1/3", 0.156], ["Rb", "1c", "2/3", "1/3", 0.6706], ["Bi", "1a", 0, 0, 0.6688], ["Bi", "1b", "1/3", "2/3", 0.1615]], "relaxed_in": "r²SCAN+rVV10", "starting_structure": "a calculated one from the Open Quantum Materials Database"}, "values": {"band_gap_eV": 0.34, "gap_type": "indirect", "valence_top_at": "M", "conduction_bottom_at": "Γ", "least_direct_gap_eV": 0.54, "least_direct_gap_at": "Γ", "band_gap_with_spin_orbit_eV": 0.05, "gap_type_with_spin_orbit": "direct, or nearly so", "least_direct_gap_with_spin_orbit_eV": 0.05}, "ground_state": {"method": "r²SCAN+rVV10", "program": "dft", "energy_above_hull_meV_per_atom": 25, "band_gap_eV": 0.16, "band_gap_with_spin_orbit_eV": 0.0, "magnetic_order": "none"}, "notes_on_the_results": {"notes": ["In so narrow a gap the coupling may have inverted the bands, which this calculation doesn't check.", "The remaining notes are on the crystal's structure and ground state.", "Spin–orbit coupling takes the ground state's density of states at the Fermi level from 0.00 to 0.88 per eV per atom."]}, "run_times": {"this_property": ["HSE06 single point with band energies, 6 runs (8 atoms): from 17 s (9 k-points, bands at 4 k-points) to 64 s (75 k-points, bands at 5 k-points) on 16 vCPUs, summing to 4.0 min.", "HSE06+SOC single point with band energies, 4 runs (8 atoms, 36 k-points): from 2.9 min (bands at 1 k-point) to 5.1 min (bands at 3 k-points) on 32 vCPUs (Intel Xeon), summing to 18 min.", "Together these used 11 vCPU-hours."]}}